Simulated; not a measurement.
{"formula": "Mg3Bi2", "space_group": "P-3m1", "property": "point defect", "of": {"defect": "interstitial Mg"}, "method": {"name": "r²SCAN+rVV10 supercell at one k-point, searched from several starting structures in PBEsol, corrected for its size, and set against HSE06's band edges", "program": "VASP 6.6.1, with our DFT code for the band edges and the permittivity, and pydefect 0.10.1 for the correction"}, "notes": ["Charges from +2 to 0 were calculated, in a supercell of 50 atoms whose images lie 10.9 Å apart. There, at one mean-value k-point, away from Γ, VASP relaxed eight defect structures with PBEsol, and then, with r²SCAN+rVV10, the best at each charge that the defect held. A relaxation stops, often at its first step in the second functional, once it is predicted to gain under 4 meV more in the first or 8 meV in the second, and that gain is counted. One that runs out of steps may have up to 50 meV left. The size correction (after Kumagai and Oba) uses a static permittivity of 27 to 31 by axis, from our DFT code's perturbation theory with r²SCAN. That functional gives this crystal a direct gap of only 0.47 eV, so the permittivity is a rough one, from a coarse k-mesh that avoids the points of high symmetry.", "Only its likeliest places were calculated, so a lower one may have been missed. Only the nearest neighbours are listed, so longer bonds may be left out.", "The remaining notes are on the crystal's structure and ground state.", "Without spin–orbit coupling, the gap in r²SCAN+rVV10 of a compound of Pb, Bi or Po can be far wider than the real one, as it is in PbTe and Bi₂Te₃.", "With spin–orbit coupling a gap in r²SCAN+rVV10 is usually too narrow, so it needn't be nearer the real one than the gap without."], "caution": "Some of these results are doubtful; see the notes after them.", "structure": {"cell": {"a": 4.647, "c": 7.373}, "sites": [["Mg", "1a", 0, 0, 0], ["Mg", "2d", "1/3", "2/3", 0.3711], ["Bi", "2d", "1/3", "2/3", 0.7773]], "relaxed_in": "r²SCAN+rVV10", "starting_structure": "a calculated one from the Materials Project"}, "values": {"host_band_gap_eV": 0.24, "stable_charges": [2, 1, 0], "further_charges_may_be_stable": true, "transition_levels": [{"charges": "+2/+1", "above_valence_band_eV": 0.23, "below_conduction_band_eV": 0.01, "kind": "shallow donor"}, {"charges": "+1/0", "above_valence_band_eV": 0.24, "below_conduction_band_eV": 0.0, "kind": "shallow donor"}], "formation_energy_with_fermi_level_at_valence_band_top_eV": {"+2": 0.4, "+1": 0.63, "0": 0.87}, "formation_energy_with_fermi_level_in_mid_gap_eV": 0.64, "growth_for_these_energies": {"favours_the_defect": "most", "chemical_potentials_from_elements_at_0_K_eV": {"Mg": 0.0}, "in_equilibrium_with": ["elemental Mg"]}, "opposite_growth": {"chemical_potentials_from_elements_at_0_K_eV": {"Mg": -0.52}, "in_equilibrium_with": ["elemental Bi"], "adds_to_formation_energy_eV": 0.52}}, "ground_state": {"method": "r²SCAN+rVV10", "program": "our DFT code", "energy_above_hull_meV_per_atom": 0, "magnetic_order": "none"}, "notes_on_the_results": {"notes": ["Aligned by the mean electrostatic potential, HSE06's valence-band top lies 0.14 eV below r²SCAN+rVV10's, and its conduction-band bottom 0.08 eV below r²SCAN+rVV10's, whose gap is 0.19 eV with the supercell's settings. Spin–orbit coupling is left out, and may narrow that gap by up to about 1 eV. Unless it is said below, a deep level stays put while those edges move, so its depth changes by that edge's shift.", "The level (+2/+1) is shallow: no deeper state of its electron was found by a search that began in PBEsol, and a hydrogen-like model with a calculated band mass of 0.18 free-electron masses binds it by roughly 0.012 eV. The level (+1/0) is shallow: no deeper state of its electron was found by a search that began in PBEsol, and a hydrogen-like model with a calculated band mass of 0.18 free-electron masses binds it by under 0.01 eV.", "At a charge of +2, it has 6 Mg at 2.99 to 3.07 Å and 6 Bi at 3.14 to 3.57 Å.", "At a charge of +2 at least one starting structure didn't settle, or rearranged the whole cell, and is left out. No run was made at a negative charge, since the search stops where PBEsol shows no level of the defect's own for more electrons, so such a state isn't ruled out.", "These further numbers aren't settled. States at a charge of +1 and 0 aren't counted, since some of the charge is in a band. If they are counted, then by r²SCAN+rVV10's own states, at +2, +1 and 0, (+2/+1) lies 0.09 eV below the conduction-band bottom, and (+1/0) lies 0.00 eV below the conduction-band bottom. A carrier in a wide orbital is counted from its band edge there, and moves with it from r²SCAN to HSE06. The energy of so spread an electron depends on the cell. At its one k-point, the perfect crystal's lowest empty level lies 0.21 eV above the conduction-band bottom.", "The remaining notes are on the crystal's structure and ground state.", "Spin–orbit coupling takes the ground state's density of states at the Fermi level from 0.00 to 0.03 per eV per atom."], "on_the_method": {"known_error": "This sort of defect wasn't checked systematically, but donors' levels deeper than 0.1 eV were 0.4 eV from measured ones on average, and anion vacancies' 0.6 eV; formation energies were 0.5 eV off for Schottky and Frenkel pairs, nearly all in halides, and a like calculation of neutral oxygen vacancies was 0.8 eV off."}}, "run_times": {"this_property": ["Our DFT code, r²SCAN single point, 2 runs (5 atoms): 4 s (75 k-points) and 11 s (320 k-points) on 4 vCPUs (Intel Xeon).", "Our DFT code, r²SCAN single point with band energies, 4 runs (5 atoms, 240 k-points): from 4 s (bands at 4 k-points) to 10 s (bands at 118 k-points) on 4 vCPUs, summing to 24 s.", "Our DFT code, HSE06 single point with band energies, 4 runs (5 atoms, 144 k-points): from 16 s (bands at 2 k-points) to 49 s (bands at 4 k-points) on 16 vCPUs, summing to 2.3 min.", "Our DFT code, r²SCAN single point with band energies (5 atoms, 196 k-points, bands at 4 k-points): 6 s on 4 vCPUs (Intel Xeon).", "Our DFT code, r²SCAN DFPT permittivity and Born charges with their ground state (5 atoms, 75 k-points): 2.3 min on 4 vCPUs (Intel Xeon).", "Our DFT code, r²SCAN DFPT Γ-point phonons with their ground state (5 atoms, 75 k-points): 4.1 min on 4 vCPUs (Intel Xeon).", "pydefect, finite-size charge corrections, 7 runs: 2 to 3 s each on 4 vCPUs (AMD EPYC), summing to 16 s.", "Its runs, timed or not, include those on the perfect crystal, and any on an element, but not those behind its hull of competing phases."]}}